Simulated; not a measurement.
{"series": "Wet etching of Si(OSi(OH)₃)₂F–OSi(OH)₃, with 3 further water molecules", "what_changes": "the etchant", "about": "These values are gathered from the members' own records, and the series may have further members that aren't given here. A pair of members is compared in the methods that have both. The methods disagree on it if two put it in opposite orders, each by more than any stated margin, and it's otherwise too close to tell if one is within that margin. Signs are counted likewise. A percentage is null where the mean size is within the margin. Agreement between methods doesn't show that they're right.", "quantities": [{"quantity": "the free-energy barrier at 25 °C, in kJ/mol, as the largest rise from the separate reactants, their complex or an intermediate", "methods_and_checks": ["Each cluster is a free molecule, whose name gives the bond that breaks after a dash, or as atoms 1 and 2 of its SMILES, and one step's rate isn't a film's etch rate. The functionals' values are def2-TZVPD single points by PySCF 2.15.1, in SMD water unless another continuum is named, on B3LYP-D4's structures, which a learned potential proposed, and with B3LYP-D4's vibrations. Any CCSD(T) is Psi4 1.11's DLPNO, with MP2's correction to the basis limit and ωB97M-V's solvation. The separate reactants are the cluster alone, and the etchant with its waters, each at 1 mol/L but for water, which is pure. Every method's barrier is along the path whose top is the lowest found by ωB97M-V, though it may start from a minimum beside that path, and every method's highest free energy is on that same path, which needn't be the lowest by the other methods. These calculations missed their check against measurements. ωB97M-V's barriers are 13 kJ/mol (17%) off on average for molecules in water, and order 49 of 53 clearly different pairs rightly, but its differences are about as far off as the measured ones are large. Against films' etch rates it's 27 kJ/mol (30%) off for Si, Ge and their compounds, and 44 (54%) too low for metals' oxides. It orders only 24 of 35 clear pairs of films rightly, and wrongly makes nitride faster than silica in dilute HF, and Ge slower than Si in H₂O₂.", {"for": ["OH⁻", "H₃O⁺ (hydrolysis)", "water, helped by H₃PO₄"], "about": "Water's own path also runs in such a bath, so a barrier above water's doesn't mean that this etchant slows the step."}, {"for": ["H₃O⁺ (hydrolysis)"], "about": "H₃O⁺ has to stay beside the bond, and one of its own few waters attacks, so its barrier is probably higher than in a bath. "}, {"for": ["HF with H₃O⁺"], "about": "The etchant's parts start together, and the cost of bringing them together from a dilute bath is left out."}], "members": [{"member": "water", "note": "Associative.", "ωB97M-V": 59.7, "PBE0-D3(BJ)": 70.8, "r²SCAN-D4": 63.2, "LC-ωPBE-D3(BJ)": 59.2, "ωB97M-V in C-PCM": 64.5}, {"member": "OH⁻", "note": "Associative. Its record lists a doubt.", "ωB97M-V": 54.8, "PBE0-D3(BJ)": 64.5, "r²SCAN-D4": 60.3, "LC-ωPBE-D3(BJ)": 56.9, "ωB97M-V in C-PCM": 57.0}, {"member": "H₃O⁺ (hydrolysis)", "note": "Associative.", "PBE0-D3(BJ)": 91.6, "r²SCAN-D4": 85.7, "LC-ωPBE-D3(BJ)": 92.1, "ωB97M-V in C-PCM": 92.1}, {"member": "HF", "note": "Associative.", "ωB97M-V": 53.0, "LC-ωPBE-D3(BJ)": 55.3, "ωB97M-V in C-PCM": 63.2}, {"member": "F⁻", "note": "Associative.", "ωB97M-V": 68.1, "PBE0-D3(BJ)": 81.2, "r²SCAN-D4": 73.1, "LC-ωPBE-D3(BJ)": 74.8, "ωB97M-V in C-PCM": 72.4}, {"member": "HF₂⁻", "note": "Associative.", "ωB97M-V": 52.1, "PBE0-D3(BJ)": 56.8, "r²SCAN-D4": 48.8, "LC-ωPBE-D3(BJ)": 52.9, "ωB97M-V in C-PCM": 58.0}, {"member": "HF with H₃O⁺", "note": "Associative. Its zero leaves out the coming together of HF and H₃O⁺ from a dilute bath, whose free energy is +21 kJ/mol by ωB97M-V at 1 mol/L, from three waters round each.", "ωB97M-V": 67.8, "PBE0-D3(BJ)": 67.8, "r²SCAN-D4": 63.3, "LC-ωPBE-D3(BJ)": 71.6, "ωB97M-V in C-PCM": 77.2}, {"member": "H₃PO₄", "note": "Associative.", "ωB97M-V": 72.8, "PBE0-D3(BJ)": 77.0, "r²SCAN-D4": 70.1, "LC-ωPBE-D3(BJ)": 68.6, "ωB97M-V in C-PCM": 82.5}, {"member": "water, helped by H₃PO₄", "note": "Associative.", "ωB97M-V": 66.7, "r²SCAN-D4": 61.2, "LC-ωPBE-D3(BJ)": 64.5, "ωB97M-V in C-PCM": 70.0}]}, {"quantity": "the path's highest free energy above the separate reactants at 25 °C, in kJ/mol", "methods_and_checks": ["Each cluster is a free molecule, whose name gives the bond that breaks after a dash, or as atoms 1 and 2 of its SMILES, and one step's rate isn't a film's etch rate. The functionals' values are def2-TZVPD single points by PySCF 2.15.1, in SMD water unless another continuum is named, on B3LYP-D4's structures, which a learned potential proposed, and with B3LYP-D4's vibrations. Any CCSD(T) is Psi4 1.11's DLPNO, with MP2's correction to the basis limit and ωB97M-V's solvation. The separate reactants are the cluster alone, and the etchant with its waters, each at 1 mol/L but for water, which is pure. Every method's barrier is along the path whose top is the lowest found by ωB97M-V, though it may start from a minimum beside that path, and every method's highest free energy is on that same path, which needn't be the lowest by the other methods. These calculations missed their check against measurements. ωB97M-V's barriers are 13 kJ/mol (17%) off on average for molecules in water, and order 49 of 53 clearly different pairs rightly, but its differences are about as far off as the measured ones are large. Against films' etch rates it's 27 kJ/mol (30%) off for Si, Ge and their compounds, and 44 (54%) too low for metals' oxides. It orders only 24 of 35 clear pairs of films rightly, and wrongly makes nitride faster than silica in dilute HF, and Ge slower than Si in H₂O₂.", {"for": ["OH⁻", "H₃O⁺ (hydrolysis)", "water, helped by H₃PO₄"], "about": "Water's own path also runs in such a bath, so a barrier above water's doesn't mean that this etchant slows the step."}, {"for": ["H₃O⁺ (hydrolysis)"], "about": "H₃O⁺ has to stay beside the bond, and one of its own few waters attacks, so its barrier is probably higher than in a bath. "}, {"for": ["HF with H₃O⁺"], "about": "The etchant's parts start together, and the cost of bringing them together from a dilute bath is left out."}], "members": [{"member": "water", "ωB97M-V": 55.9, "PBE0-D3(BJ)": 56.8, "r²SCAN-D4": 47.1, "LC-ωPBE-D3(BJ)": 54.0, "ωB97M-V in C-PCM": 63.7}, {"member": "OH⁻", "ωB97M-V": 3.8, "PBE0-D3(BJ)": 6.7, "r²SCAN-D4": -1.8, "LC-ωPBE-D3(BJ)": 9.6, "ωB97M-V in C-PCM": -0.8}, {"member": "H₃O⁺ (hydrolysis)", "PBE0-D3(BJ)": 91.6, "r²SCAN-D4": 85.7, "LC-ωPBE-D3(BJ)": 92.1, "ωB97M-V in C-PCM": 92.1}, {"member": "HF", "ωB97M-V": 53.0, "r²SCAN-D4": 46.2, "LC-ωPBE-D3(BJ)": 55.3, "ωB97M-V in C-PCM": 63.2}, {"member": "F⁻", "ωB97M-V": 53.6, "PBE0-D3(BJ)": 56.5, "r²SCAN-D4": 43.0, "LC-ωPBE-D3(BJ)": 62.8, "ωB97M-V in C-PCM": 49.5}, {"member": "HF₂⁻", "ωB97M-V": 48.9, "PBE0-D3(BJ)": 43.1, "r²SCAN-D4": 29.7, "LC-ωPBE-D3(BJ)": 52.9, "ωB97M-V in C-PCM": 49.1}, {"member": "HF with H₃O⁺", "ωB97M-V": 67.8, "PBE0-D3(BJ)": 67.8, "r²SCAN-D4": 63.3, "LC-ωPBE-D3(BJ)": 71.6, "ωB97M-V in C-PCM": 77.2}, {"member": "H₃PO₄", "ωB97M-V": 72.8, "PBE0-D3(BJ)": 63.4, "r²SCAN-D4": 56.0, "LC-ωPBE-D3(BJ)": 66.2, "ωB97M-V in C-PCM": 81.5}, {"member": "water, helped by H₃PO₄", "ωB97M-V": 66.7, "PBE0-D3(BJ)": 64.9, "r²SCAN-D4": 57.3, "LC-ωPBE-D3(BJ)": 64.5, "ωB97M-V in C-PCM": 70.0}]}, {"quantity": "the free energy of the whole reaction with the neutral reagent, between separate molecules with no explicit water at 25 °C, in kJ/mol", "methods_and_checks": ["Each cluster is a free molecule, whose name gives the bond that breaks after a dash, or as atoms 1 and 2 of its SMILES, and one step's rate isn't a film's etch rate. The functionals' values are def2-TZVPD single points by PySCF 2.15.1, in SMD water unless another continuum is named, on B3LYP-D4's structures, which a learned potential proposed, and with B3LYP-D4's vibrations. Any CCSD(T) is Psi4 1.11's DLPNO, with MP2's correction to the basis limit and ωB97M-V's solvation. The separate reactants are the cluster alone, and the etchant with its waters, each at 1 mol/L but for water, which is pure.", "Against eight measured equilibria, ωB97M-V's net reactions are 28 kJ/mol (109%) too favourable for the four in which HF replaces a borate's OH, and 6 (47%) off on average for the rest.", {"for": ["HF"], "about": "Against the NBS tables (Wagman et al., J. Phys. Chem. Ref. Data 11, Suppl. 2, 1982), ωB97M-V in SMD hydrates a lone HF 14 kJ/mol (43%) too weakly, and a water 4 kJ/mol (16%) too strongly, which by itself makes the side with HF too high."}], "members": [{"member": "water", "ωB97M-V": 7.4, "PBE0-D3(BJ)": 12.2, "r²SCAN-D4": 10.0, "LC-ωPBE-D3(BJ)": 10.5, "CCSD(T)": 10.1, "ωB97M-V in C-PCM": 10.3}, {"member": "HF", "ωB97M-V": -15.2, "PBE0-D3(BJ)": -9.4, "r²SCAN-D4": -15.6, "LC-ωPBE-D3(BJ)": -10.3, "CCSD(T)": -14.7, "ωB97M-V in C-PCM": -9.6}, {"member": "H₃PO₄", "ωB97M-V": 3.3, "PBE0-D3(BJ)": 1.5, "r²SCAN-D4": 2.3, "LC-ωPBE-D3(BJ)": 1.6, "CCSD(T)": 3.5, "ωB97M-V in C-PCM": 3.2}], "agreement": {"margin": 4.0, "all methods": {"on_each_member's_sign": {"agree": 2, "disagree": 0, "too_close_to_tell": 1}, "on_each_pair's_order": {"agree": 3, "disagree": 0}}, "PBE0-D3(BJ) against ωB97M-V": {"on_each_member's_sign": {"agree": 2, "disagree": 0, "too_close_to_tell": 1}, "on_each_pair's_order": {"agree": 3, "disagree": 0}, "mean_difference": 2.93, "mean_absolute_difference_as_percent_of_the_mean_size": 47.9, "mean_absolute_difference_in_changes_between_members_as_percent_of_their_mean_size": 33.6}, "r²SCAN-D4 against ωB97M-V": {"on_each_member's_sign": {"agree": 2, "disagree": 0, "too_close_to_tell": 1}, "on_each_pair's_order": {"agree": 3, "disagree": 0}, "mean_difference": 0.4, "mean_absolute_difference_as_percent_of_the_mean_size": 15.4, "mean_absolute_difference_in_changes_between_members_as_percent_of_their_mean_size": 15.9}, "LC-ωPBE-D3(BJ) against ωB97M-V": {"on_each_member's_sign": {"agree": 2, "disagree": 0, "too_close_to_tell": 1}, "on_each_pair's_order": {"agree": 3, "disagree": 0}, "mean_difference": 2.1, "mean_absolute_difference_as_percent_of_the_mean_size": 37.5, "mean_absolute_difference_in_changes_between_members_as_percent_of_their_mean_size": 29.2}, "CCSD(T) against ωB97M-V": {"on_each_member's_sign": {"agree": 2, "disagree": 0, "too_close_to_tell": 1}, "on_each_pair's_order": {"agree": 3, "disagree": 0}, "mean_difference": 1.13, "mean_absolute_difference_as_percent_of_the_mean_size": 13.1, "mean_absolute_difference_in_changes_between_members_as_percent_of_their_mean_size": 11.1}, "ωB97M-V in C-PCM against ωB97M-V": {"on_each_member's_sign": {"agree": 2, "disagree": 0, "too_close_to_tell": 1}, "on_each_pair's_order": {"agree": 3, "disagree": 0}, "mean_difference": 2.8, "mean_absolute_difference_as_percent_of_the_mean_size": 33.2, "mean_absolute_difference_in_changes_between_members_as_percent_of_their_mean_size": 25.2}}}]}